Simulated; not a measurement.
{"formula": "CuFe5O8", "space_group": "F-43m", "property": "electric field gradients and quadrupole couplings", "method": {"name": "r²SCAN+U (U = 2.5 eV on Fe)", "program": "dft", "known_error": "In our tests on 74 crystals, none a known magnet or with a U, 83 quadrupole couplings lay typically 10% from the measured ones, but small ones can be far off, and in four salts with nearly degenerate d orbitals Fe's Mössbauer splittings were mostly 1.6 to 3 times too large."}, "notes": ["The gradients are for atoms at rest. Vzz is the tensor's principal value of largest size. A coupling is the size of eQVzz/h, for the isotope's tabulated quadrupole moment Q (Stone, IAEA, INDC(NDS)-0833, 2021). A site's number counts its element's sites in the structure's order.", "The gradients are those of the magnetic state, whose order, uneven filling of the orbitals or slight distortion can give a site a gradient or an asymmetry that the structure's symmetry forbids. Where it makes a site's atoms differ, the largest is given. An NQR line leaves out the hyperfine field of that order, which would split it.", "The remaining notes are on the crystal's structure and ground state.", "r²SCAN binds monovalent Cu in oxides too weakly against divalent Cu and the metal, by about 0.1 eV for each Cu atom in our test against measurement. So it makes Cu₂O unstable against CuO and Cu, though the real one is stable.", "r²SCAN+U can choose the wrong magnetic order, or give one to a crystal that really has none."], "caution": "The crystal's structure or ground state is in some doubt; see the notes after the results.", "values": {"sites": {"Cu": {"Vzz_1e21_V_per_m2": 0.0}, "Fe1": {"Vzz_1e21_V_per_m2": 0.0}, "Fe2": {"Vzz_1e21_V_per_m2": -1.67, "asymmetry": 0.0}, "O1": {"Vzz_1e21_V_per_m2": 3.23, "asymmetry": 0.0, "Vzz_axis": "along ⟨111⟩ (towards a neighbouring Fe)", "isotope": "17O", "quadrupole_coupling_size_MHz": 2.0, "highest_NQR_line_MHz": 0.599}, "O2": {"Vzz_1e21_V_per_m2": 1.83, "asymmetry": 0.0, "Vzz_axis": "along ⟨111⟩ (towards a neighbouring Cu)", "isotope": "17O", "quadrupole_coupling_size_MHz": 1.13, "highest_NQR_line_MHz": 0.339}}}, "structure": {"cell": {"a": 8.433}, "sites": [["Cu", "4a", 0, 0, 0], ["Fe", "4c", 0.25, 0.25, 0.25], ["Fe", "16e", 0.6276, 0.6276, 0.6276], ["O", "16e", 0.3813, 0.3813, 0.3813], ["O", "16e", 0.8644, 0.8644, 0.8644]], "relaxed_in": "r²SCAN+U (U = 2.5 eV on Fe)", "starting_structure": "a calculated one from the Alexandria database"}, "ground_state": {"method": "r²SCAN+U", "program": "dft", "energy_above_hull_meV_per_atom": 56, "magnetic_order": "ferrimagnetic"}, "notes_on_the_results": {"notes": ["By Löwdin's projections, O1's p orbital along the axis of Vzz holds 1.70 electrons, and the two across it 1.77 each on average; O2's p orbital along the axis of Vzz holds 1.72 electrons, and the two across it 1.75 each on average. These counts move charge from anions to cations, so they compare only between sites with like neighbours, and to about 0.03 electron. In our tests an imbalance of under 0.2 electron followed the gradient poorly.", "The remaining notes are on the crystal's structure and ground state.", "Learned potentials relaxed some other structures of this formula and put them higher, and DFT didn't calculate them, so one may still be lower.", "The electrons with a U may settle in several states, and this is the lowest that a search found in this cell.", "The crystal has moments on Cu, which has no U, and in our tests on such compounds so narrow a gap in r²SCAN+U was typically a seventh of HSE06's."]}, "run_times": {"this_property": ["r²SCAN+U single point with electric field gradients (14 atoms, 7×7×7 k-mesh, spin-polarised): 50 s on 4 vCPUs (AMD EPYC).", "r²SCAN+U single point (14 atoms, 7×7×7 k-mesh, spin-polarised): 55 s on 4 vCPUs (AMD EPYC).", "Together these used 7.0 vCPU-minutes."]}}